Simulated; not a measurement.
{"series": "on amorphous SiO₂ with 4.1 OH per nm²: SiMe₃(NC₄H₈) binds at O–H and loses L as HL", "what_changes": "which ligand L reacts", "about": "These values are gathered from the members' own records, and the series may have further members that aren't given here. A pair of members is compared in the methods that have both. The methods disagree on it if two put it in opposite orders, each by more than any stated margin, and it's otherwise too close to tell if one is within that margin. Signs are counted likewise. A percentage is null where the mean size is within the margin. Agreement between methods doesn't show that they're right.", "quantities": [{"quantity": "the barrier from the lowest earlier minimum on the surface to the saddle, in eV", "methods_and_checks": ["Plane-wave PAW DFT on slabs in the DFT code, with no zero-point terms. A learned potential proposed the structures, r²SCAN+rVV10 converged them, and any other method is a single point on those. This sort of step missed our check against measurements. Against 4 measured apparent activation energies, of silanes with silica's OH and of water with Al–CH₃, with zero-point terms added, r²SCAN+rVV10 was off by 0.27 eV on average (31% of their mean size), and too low in 2. On the same structures the error was 0.26 eV (30%) in HSE06-D3(BJ), 0.28 eV (33%) in rev-vdW-DF2, 0.48 eV (56%) in RPBE. Of 5 differences over 0.3 eV between those cases, r²SCAN+rVV10 had the right sign in 3, and was off by 0.45 eV (55%) on average. One reference was measured in supercritical CO₂, and one is our slope through two measured rates. No barrier of a metal precursor, or on a nitride, was checked. As a rough test of energies, one molecule's ligand exchanges in r²SCAN+rVV10 released this share of a whole cycle's measured heat, which includes the film's condensation: 72% for Al₂O₃. RPBE has no dispersion term, so can put a state that dispersion binds, as it does a large adsorbed molecule, far too high. The methods' agreement is therefore also counted without it. A value “on a cluster” is a hybrid's on the slab, corrected to the named method on a cluster that is cut from it, and so isn't independent of that hybrid's."], "members": [{"member": "Me", "note": "Its own record lists a doubt. It lies at whichever site of one amorphous patch its own search chose, so a difference from another member can be that of their sites.", "r²SCAN+rVV10": 1.59, "CCSD(T) on a cluster": 1.79, "HSE06-D3(BJ)": 1.64, "rev-vdW-DF2": 1.53, "RPBE": 1.84, "ωB97M-V": 1.68}, {"member": "NC₄H₈", "note": "Its own record lists a doubt. It lies at whichever site of one amorphous patch its own search chose, so a difference from another member can be that of their sites.", "r²SCAN+rVV10": 0.48, "CCSD(T) on a cluster": 0.41, "HSE06-D3(BJ)": 0.53, "rev-vdW-DF2": 0.59, "RPBE": 0.88, "ωB97M-V": 0.42}], "agreement": {"margin": 0.03, "all methods but CCSD(T) on a cluster and RPBE": {"on_each_member's_sign": {"agree": 2, "disagree": 0}, "on_each_pair's_order": {"agree": 1, "disagree": 0}}, "all methods": {"on_each_member's_sign": {"agree": 2, "disagree": 0}, "on_each_pair's_order": {"agree": 1, "disagree": 0}}, "HSE06-D3(BJ) against r²SCAN+rVV10": {"on_each_member's_sign": {"agree": 2, "disagree": 0}, "on_each_pair's_order": {"agree": 1, "disagree": 0}, "mean_difference": 0.05, "mean_absolute_difference_as_percent_of_the_mean_size": 4.8, "mean_absolute_difference_in_changes_between_members_as_percent_of_their_mean_size": 0.0}, "rev-vdW-DF2 against r²SCAN+rVV10": {"on_each_member's_sign": {"agree": 2, "disagree": 0}, "on_each_pair's_order": {"agree": 1, "disagree": 0}, "mean_difference": 0.025, "mean_absolute_difference_as_percent_of_the_mean_size": 8.2, "mean_absolute_difference_in_changes_between_members_as_percent_of_their_mean_size": 15.3}, "ωB97M-V against r²SCAN+rVV10": {"on_each_member's_sign": {"agree": 2, "disagree": 0}, "on_each_pair's_order": {"agree": 1, "disagree": 0}, "mean_difference": 0.015, "mean_absolute_difference_as_percent_of_the_mean_size": 7.2, "mean_absolute_difference_in_changes_between_members_as_percent_of_their_mean_size": 13.5}, "CCSD(T) on a cluster against r²SCAN+rVV10": {"on_each_member's_sign": {"agree": 2, "disagree": 0}, "on_each_pair's_order": {"agree": 1, "disagree": 0}, "mean_difference": 0.065, "mean_absolute_difference_as_percent_of_the_mean_size": 13.0, "mean_absolute_difference_in_changes_between_members_as_percent_of_their_mean_size": 24.3}, "RPBE against r²SCAN+rVV10": {"on_each_member's_sign": {"agree": 2, "disagree": 0}, "on_each_pair's_order": {"agree": 1, "disagree": 0}, "mean_difference": 0.325, "mean_absolute_difference_as_percent_of_the_mean_size": 31.4, "mean_absolute_difference_in_changes_between_members_as_percent_of_their_mean_size": 13.5}}}, {"quantity": "the largest rise on the whole way from the reactants to the products, any desorption included, in eV", "methods_and_checks": ["Plane-wave PAW DFT on slabs in the DFT code, with no zero-point terms. A learned potential proposed the structures, r²SCAN+rVV10 converged them, and any other method is a single point on those. This sort of step missed our check against measurements. Against 4 measured apparent activation energies, of silanes with silica's OH and of water with Al–CH₃, with zero-point terms added, r²SCAN+rVV10 was off by 0.27 eV on average (31% of their mean size), and too low in 2. On the same structures the error was 0.26 eV (30%) in HSE06-D3(BJ), 0.28 eV (33%) in rev-vdW-DF2, 0.48 eV (56%) in RPBE. Of 5 differences over 0.3 eV between those cases, r²SCAN+rVV10 had the right sign in 3, and was off by 0.45 eV (55%) on average. One reference was measured in supercritical CO₂, and one is our slope through two measured rates. No barrier of a metal precursor, or on a nitride, was checked. As a rough test of energies, one molecule's ligand exchanges in r²SCAN+rVV10 released this share of a whole cycle's measured heat, which includes the film's condensation: 72% for Al₂O₃. RPBE has no dispersion term, so can put a state that dispersion binds, as it does a large adsorbed molecule, far too high. The methods' agreement is therefore also counted without it. A value “on a cluster” is a hybrid's on the slab, corrected to the named method on a cluster that is cut from it, and so isn't independent of that hybrid's."], "members": [{"member": "Me", "note": "Its own record lists a doubt. It lies at whichever site of one amorphous patch its own search chose, so a difference from another member can be that of their sites.", "r²SCAN+rVV10": 1.59, "CCSD(T) on a cluster": 1.79, "HSE06-D3(BJ)": 1.64, "rev-vdW-DF2": 1.53, "RPBE": 1.84, "ωB97M-V": 1.68}, {"member": "NC₄H₈", "note": "Its own record lists a doubt. It lies at whichever site of one amorphous patch its own search chose, so a difference from another member can be that of their sites.", "r²SCAN+rVV10": 0.92, "CCSD(T) on a cluster": 0.89, "HSE06-D3(BJ)": 0.95, "rev-vdW-DF2": 0.91, "RPBE": 0.88, "ωB97M-V": 0.88}], "agreement": {"margin": 0.03, "all methods but CCSD(T) on a cluster and RPBE": {"on_each_member's_sign": {"agree": 2, "disagree": 0}, "on_each_pair's_order": {"agree": 1, "disagree": 0}}, "all methods": {"on_each_member's_sign": {"agree": 2, "disagree": 0}, "on_each_pair's_order": {"agree": 1, "disagree": 0}}, "HSE06-D3(BJ) against r²SCAN+rVV10": {"on_each_member's_sign": {"agree": 2, "disagree": 0}, "on_each_pair's_order": {"agree": 1, "disagree": 0}, "mean_difference": 0.04, "mean_absolute_difference_as_percent_of_the_mean_size": 3.2, "mean_absolute_difference_in_changes_between_members_as_percent_of_their_mean_size": 3.0}, "rev-vdW-DF2 against r²SCAN+rVV10": {"on_each_member's_sign": {"agree": 2, "disagree": 0}, "on_each_pair's_order": {"agree": 1, "disagree": 0}, "mean_difference": -0.035, "mean_absolute_difference_as_percent_of_the_mean_size": 2.8, "mean_absolute_difference_in_changes_between_members_as_percent_of_their_mean_size": 7.5}, "ωB97M-V against r²SCAN+rVV10": {"on_each_member's_sign": {"agree": 2, "disagree": 0}, "on_each_pair's_order": {"agree": 1, "disagree": 0}, "mean_difference": 0.025, "mean_absolute_difference_as_percent_of_the_mean_size": 5.2, "mean_absolute_difference_in_changes_between_members_as_percent_of_their_mean_size": 19.4}, "CCSD(T) on a cluster against r²SCAN+rVV10": {"on_each_member's_sign": {"agree": 2, "disagree": 0}, "on_each_pair's_order": {"agree": 1, "disagree": 0}, "mean_difference": 0.085, "mean_absolute_difference_as_percent_of_the_mean_size": 9.2, "mean_absolute_difference_in_changes_between_members_as_percent_of_their_mean_size": 34.3}, "RPBE against r²SCAN+rVV10": {"on_each_member's_sign": {"agree": 2, "disagree": 0}, "on_each_pair's_order": {"agree": 1, "disagree": 0}, "mean_difference": 0.105, "mean_absolute_difference_as_percent_of_the_mean_size": 11.6, "mean_absolute_difference_in_changes_between_members_as_percent_of_their_mean_size": 43.3}}}, {"quantity": "the saddle's energy from the gas, in eV", "methods_and_checks": ["Plane-wave PAW DFT on slabs in the DFT code, with no zero-point terms. A learned potential proposed the structures, r²SCAN+rVV10 converged them, and any other method is a single point on those. This sort of step missed our check against measurements. Against 4 measured apparent activation energies, of silanes with silica's OH and of water with Al–CH₃, with zero-point terms added, r²SCAN+rVV10 was off by 0.27 eV on average (31% of their mean size), and too low in 2. On the same structures the error was 0.26 eV (30%) in HSE06-D3(BJ), 0.28 eV (33%) in rev-vdW-DF2, 0.48 eV (56%) in RPBE. Of 5 differences over 0.3 eV between those cases, r²SCAN+rVV10 had the right sign in 3, and was off by 0.45 eV (55%) on average. One reference was measured in supercritical CO₂, and one is our slope through two measured rates. No barrier of a metal precursor, or on a nitride, was checked. As a rough test of energies, one molecule's ligand exchanges in r²SCAN+rVV10 released this share of a whole cycle's measured heat, which includes the film's condensation: 72% for Al₂O₃. RPBE has no dispersion term, so can put a state that dispersion binds, as it does a large adsorbed molecule, far too high. The methods' agreement is therefore also counted without it. A value “on a cluster” is a hybrid's on the slab, corrected to the named method on a cluster that is cut from it, and so isn't independent of that hybrid's."], "members": [{"member": "Me", "note": "Its own record lists a doubt. It lies at whichever site of one amorphous patch its own search chose, so a difference from another member can be that of their sites.", "r²SCAN+rVV10": 0.45, "CCSD(T) on a cluster": 0.69, "HSE06-D3(BJ)": 0.42, "rev-vdW-DF2": 0.42, "RPBE": 1.72, "ωB97M-V": 0.58}, {"member": "NC₄H₈", "note": "Its own record lists a doubt. It lies at whichever site of one amorphous patch its own search chose, so a difference from another member can be that of their sites.", "r²SCAN+rVV10": -0.76, "CCSD(T) on a cluster": -0.78, "HSE06-D3(BJ)": -0.79, "rev-vdW-DF2": -0.66, "RPBE": 0.73, "ωB97M-V": -0.79}], "agreement": {"margin": 0.03, "all methods but CCSD(T) on a cluster and RPBE": {"on_each_member's_sign": {"agree": 2, "disagree": 0}, "on_each_pair's_order": {"agree": 1, "disagree": 0}}, "all methods": {"on_each_member's_sign": {"agree": 1, "disagree": 1}, "on_each_pair's_order": {"agree": 1, "disagree": 0}}, "HSE06-D3(BJ) against r²SCAN+rVV10": {"on_each_member's_sign": {"agree": 2, "disagree": 0}, "on_each_pair's_order": {"agree": 1, "disagree": 0}, "mean_difference": -0.03, "mean_absolute_difference_as_percent_of_the_mean_size": 5.0, "mean_absolute_difference_in_changes_between_members_as_percent_of_their_mean_size": 0.0}, "rev-vdW-DF2 against r²SCAN+rVV10": {"on_each_member's_sign": {"agree": 2, "disagree": 0}, "on_each_pair's_order": {"agree": 1, "disagree": 0}, "mean_difference": 0.035, "mean_absolute_difference_as_percent_of_the_mean_size": 10.7, "mean_absolute_difference_in_changes_between_members_as_percent_of_their_mean_size": 10.7}, "ωB97M-V against r²SCAN+rVV10": {"on_each_member's_sign": {"agree": 2, "disagree": 0}, "on_each_pair's_order": {"agree": 1, "disagree": 0}, "mean_difference": 0.05, "mean_absolute_difference_as_percent_of_the_mean_size": 13.2, "mean_absolute_difference_in_changes_between_members_as_percent_of_their_mean_size": 13.2}, "CCSD(T) on a cluster against r²SCAN+rVV10": {"on_each_member's_sign": {"agree": 2, "disagree": 0}, "on_each_pair's_order": {"agree": 1, "disagree": 0}, "mean_difference": 0.11, "mean_absolute_difference_as_percent_of_the_mean_size": 21.5, "mean_absolute_difference_in_changes_between_members_as_percent_of_their_mean_size": 21.5}, "RPBE against r²SCAN+rVV10": {"on_each_member's_sign": {"agree": 1, "disagree": 1}, "on_each_pair's_order": {"agree": 1, "disagree": 0}, "mean_difference": 1.38, "mean_absolute_difference_as_percent_of_the_mean_size": 228.1, "mean_absolute_difference_in_changes_between_members_as_percent_of_their_mean_size": 18.2}}}, {"quantity": "the adsorption energy, in eV", "methods_and_checks": ["Plane-wave PAW DFT on slabs in the DFT code, with no zero-point terms. A learned potential proposed the structures, r²SCAN+rVV10 converged them, and any other method is a single point on those. This sort of step missed our check against measurements. Against 4 measured apparent activation energies, of silanes with silica's OH and of water with Al–CH₃, with zero-point terms added, r²SCAN+rVV10 was off by 0.27 eV on average (31% of their mean size), and too low in 2. On the same structures the error was 0.26 eV (30%) in HSE06-D3(BJ), 0.28 eV (33%) in rev-vdW-DF2, 0.48 eV (56%) in RPBE. Of 5 differences over 0.3 eV between those cases, r²SCAN+rVV10 had the right sign in 3, and was off by 0.45 eV (55%) on average. One reference was measured in supercritical CO₂, and one is our slope through two measured rates. No barrier of a metal precursor, or on a nitride, was checked. As a rough test of energies, one molecule's ligand exchanges in r²SCAN+rVV10 released this share of a whole cycle's measured heat, which includes the film's condensation: 72% for Al₂O₃. RPBE has no dispersion term, so can put a state that dispersion binds, as it does a large adsorbed molecule, far too high. The methods' agreement is therefore also counted without it. A value “on a cluster” is a hybrid's on the slab, corrected to the named method on a cluster that is cut from it, and so isn't independent of that hybrid's."], "members": [{"member": "Me", "note": "Its own record lists a doubt. It lies at whichever site of one amorphous patch its own search chose, so a difference from another member can be that of their sites.", "r²SCAN+rVV10": -1.15, "CCSD(T) on a cluster": -1.1, "HSE06-D3(BJ)": -1.22, "rev-vdW-DF2": -1.11, "RPBE": -0.12, "ωB97M-V": -1.09}, {"member": "NC₄H₈", "note": "Its own record lists a doubt. It lies at whichever site of one amorphous patch its own search chose, so a difference from another member can be that of their sites.", "r²SCAN+rVV10": -1.2, "CCSD(T) on a cluster": -1.16, "HSE06-D3(BJ)": -1.27, "rev-vdW-DF2": -1.16, "RPBE": -0.14, "ωB97M-V": -1.16}], "agreement": {"margin": 0.03, "all methods but CCSD(T) on a cluster and RPBE": {"on_each_member's_sign": {"agree": 2, "disagree": 0}, "on_each_pair's_order": {"agree": 1, "disagree": 0}}, "all methods": {"on_each_member's_sign": {"agree": 2, "disagree": 0}, "on_each_pair's_order": {"agree": 0, "disagree": 0, "too_close_to_tell": 1}}, "HSE06-D3(BJ) against r²SCAN+rVV10": {"on_each_member's_sign": {"agree": 2, "disagree": 0}, "on_each_pair's_order": {"agree": 1, "disagree": 0}, "mean_difference": -0.07, "mean_absolute_difference_as_percent_of_the_mean_size": 6.0, "mean_absolute_difference_in_changes_between_members_as_percent_of_their_mean_size": 0.0}, "rev-vdW-DF2 against r²SCAN+rVV10": {"on_each_member's_sign": {"agree": 2, "disagree": 0}, "on_each_pair's_order": {"agree": 1, "disagree": 0}, "mean_difference": 0.04, "mean_absolute_difference_as_percent_of_the_mean_size": 3.4, "mean_absolute_difference_in_changes_between_members_as_percent_of_their_mean_size": 0.0}, "ωB97M-V against r²SCAN+rVV10": {"on_each_member's_sign": {"agree": 2, "disagree": 0}, "on_each_pair's_order": {"agree": 1, "disagree": 0}, "mean_difference": 0.05, "mean_absolute_difference_as_percent_of_the_mean_size": 4.3, "mean_absolute_difference_in_changes_between_members_as_percent_of_their_mean_size": 40.0}, "CCSD(T) on a cluster against r²SCAN+rVV10": {"on_each_member's_sign": {"agree": 2, "disagree": 0}, "on_each_pair's_order": {"agree": 1, "disagree": 0}, "mean_difference": 0.045, "mean_absolute_difference_as_percent_of_the_mean_size": 3.8, "mean_absolute_difference_in_changes_between_members_as_percent_of_their_mean_size": 20.0}, "RPBE against r²SCAN+rVV10": {"on_each_member's_sign": {"agree": 2, "disagree": 0}, "on_each_pair's_order": {"agree": 0, "disagree": 0, "too_close_to_tell": 1}, "mean_difference": 1.04, "mean_absolute_difference_as_percent_of_the_mean_size": 88.9, "mean_absolute_difference_in_changes_between_members_as_percent_of_their_mean_size": 60.0}}}, {"quantity": "the reaction energy, in eV", "methods_and_checks": ["Plane-wave PAW DFT on slabs in the DFT code, with no zero-point terms. A learned potential proposed the structures, r²SCAN+rVV10 converged them, and any other method is a single point on those. This sort of step missed our check against measurements. Against 4 measured apparent activation energies, of silanes with silica's OH and of water with Al–CH₃, with zero-point terms added, r²SCAN+rVV10 was off by 0.27 eV on average (31% of their mean size), and too low in 2. On the same structures the error was 0.26 eV (30%) in HSE06-D3(BJ), 0.28 eV (33%) in rev-vdW-DF2, 0.48 eV (56%) in RPBE. Of 5 differences over 0.3 eV between those cases, r²SCAN+rVV10 had the right sign in 3, and was off by 0.45 eV (55%) on average. One reference was measured in supercritical CO₂, and one is our slope through two measured rates. No barrier of a metal precursor, or on a nitride, was checked. As a rough test of energies, one molecule's ligand exchanges in r²SCAN+rVV10 released this share of a whole cycle's measured heat, which includes the film's condensation: 72% for Al₂O₃. RPBE has no dispersion term, so can put a state that dispersion binds, as it does a large adsorbed molecule, far too high. The methods' agreement is therefore also counted without it. A value “on a cluster” is a hybrid's on the slab, corrected to the named method on a cluster that is cut from it, and so isn't independent of that hybrid's."], "members": [{"member": "Me", "note": "Its own record lists a doubt. It lies at whichever site of one amorphous patch its own search chose, so a difference from another member can be that of their sites.", "r²SCAN+rVV10": -2.32, "HSE06-D3(BJ)": -2.31, "rev-vdW-DF2": -2.21, "RPBE": -1.23, "ωB97M-V": -2.26}, {"member": "NC₄H₈", "note": "Its own record lists a doubt. It lies at whichever site of one amorphous patch its own search chose, so a difference from another member can be that of their sites.", "r²SCAN+rVV10": -0.97, "CCSD(T) on a cluster": -0.98, "HSE06-D3(BJ)": -1.02, "rev-vdW-DF2": -0.89, "RPBE": -0.58, "ωB97M-V": -0.98}], "agreement": {"margin": 0.03, "all methods but RPBE and CCSD(T) on a cluster": {"on_each_member's_sign": {"agree": 2, "disagree": 0}, "on_each_pair's_order": {"agree": 1, "disagree": 0}}, "all methods": {"on_each_member's_sign": {"agree": 2, "disagree": 0}, "on_each_pair's_order": {"agree": 1, "disagree": 0}}, "HSE06-D3(BJ) against r²SCAN+rVV10": {"on_each_member's_sign": {"agree": 2, "disagree": 0}, "on_each_pair's_order": {"agree": 1, "disagree": 0}, "mean_difference": -0.02, "mean_absolute_difference_as_percent_of_the_mean_size": 1.8, "mean_absolute_difference_in_changes_between_members_as_percent_of_their_mean_size": 4.4}, "rev-vdW-DF2 against r²SCAN+rVV10": {"on_each_member's_sign": {"agree": 2, "disagree": 0}, "on_each_pair's_order": {"agree": 1, "disagree": 0}, "mean_difference": 0.095, "mean_absolute_difference_as_percent_of_the_mean_size": 5.8, "mean_absolute_difference_in_changes_between_members_as_percent_of_their_mean_size": 2.2}, "ωB97M-V against r²SCAN+rVV10": {"on_each_member's_sign": {"agree": 2, "disagree": 0}, "on_each_pair's_order": {"agree": 1, "disagree": 0}, "mean_difference": 0.025, "mean_absolute_difference_as_percent_of_the_mean_size": 2.1, "mean_absolute_difference_in_changes_between_members_as_percent_of_their_mean_size": 5.2}, "RPBE against r²SCAN+rVV10": {"on_each_member's_sign": {"agree": 2, "disagree": 0}, "on_each_pair's_order": {"agree": 1, "disagree": 0}, "mean_difference": 0.74, "mean_absolute_difference_as_percent_of_the_mean_size": 45.0, "mean_absolute_difference_in_changes_between_members_as_percent_of_their_mean_size": 51.9}}}]}